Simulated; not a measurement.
{"formula": "Ca2GeO4", "space_group": "Fddd", "property": "Seebeck coefficient against doping and temperature", "of": {"carriers": "holes"}, "method": {"name": "Boltzmann equation at a constant relaxation time, on r²SCAN's bands with spin–orbit coupling", "program": "The DFT code and BoltzTraP2 26.3.1", "known_error": "In our only tests with gaps over 1 eV in r²SCAN, on three oxides and TiCoSb, whose gaps reach 2.2 eV, it fell short of all 14 measured coefficients, typically by a third."}, "notes": ["BoltzTraP2 interpolated the bands from 164 k-points that symmetry leaves distinct, and misses further points near the edges by about 1 meV.", "Each mass is that of one parabolic band with as many holes and the same conductivity or Seebeck coefficient.", "The values without an axis are for grains of all orientations side by side.", "While one sign of carrier conducts, the coefficient depends on how the relaxation time changes with energy, and not on its length. The second set of values has scattering in proportion to the density of states, which in doped crystals missed measurements by more, nearly always falling short, and sometimes had the wrong sign.", "Doping only moves the Fermi level in the static crystal's bands, which is crude at 10²¹ per cm³. Phonon drag and polarons are left out, and whether the crystal can be so doped or so heated isn't calculated.", "The remaining notes are on the crystal's structure and ground state.", "The gap in r²SCAN is typically 20 to 30% too narrow, by our tests."], "caution": "Some of these results are doubtful; see the notes after them.", "values": {"net_doping_per_cm3": [1e+18, 1e+19, 1e+20, 1e+21], "seebeck_coefficient_microvolt_per_K": {"300 K": [658, 460, 271, 125], "600 K": [763, 564, 368, 179], "900 K": [807, 608, 410, 215]}, "seebeck_coefficient_with_scattering_by_density_of_states_microvolt_per_K": {"300 K": [566, 368, 178, 36], "600 K": [680, 482, 286, 108], "900 K": [742, 544, 347, 157]}, "seebeck_coefficient_by_axis_microvolt_per_K": {"a": {"300 K": [662, 464, 276, 131], "600 K": [766, 568, 371, 181], "900 K": [807, 608, 410, 214]}, "b": {"300 K": [648, 450, 260, 105], "600 K": [748, 550, 353, 166], "900 K": [800, 602, 404, 211]}, "c": {"300 K": [659, 462, 273, 131], "600 K": [768, 570, 373, 184], "900 K": [811, 612, 414, 218]}}, "conductivity_over_relaxation_time_1e18_per_ohm_m_s": {"300 K": [0.012, 0.12, 1.2, 9.5], "600 K": [0.008, 0.08, 0.79, 6.9], "900 K": [0.0057, 0.057, 0.56, 5.1]}, "conductivity_over_relaxation_time_by_axis_1e18_per_ohm_m_s": {"a": {"300 K": [0.015, 0.15, 1.5, 12], "600 K": [0.01, 0.1, 1.0, 8.9], "900 K": [0.0073, 0.073, 0.72, 6.6]}, "b": {"300 K": [0.0094, 0.094, 0.9, 6.5], "600 K": [0.0054, 0.054, 0.53, 4.4], "900 K": [0.0036, 0.036, 0.36, 3.2]}, "c": {"300 K": [0.013, 0.13, 1.2, 9.8], "600 K": [0.0084, 0.084, 0.83, 7.4], "900 K": [0.0061, 0.061, 0.6, 5.5]}}, "fermi_level_below_the_valence_band_top_eV": {"300 K": [-0.13, -0.07, -0.01, 0.08], "600 K": [-0.34, -0.22, -0.1, 0.04], "900 K": [-0.57, -0.39, -0.21, -0.02]}, "conductivity_mass_in_electron_masses": {"300 K": [2.3, 2.3, 2.4, 3.0], "600 K": [3.5, 3.5, 3.6, 4.1], "900 K": [5.0, 5.0, 5.0, 5.5]}, "seebeck_mass_in_electron_masses": {"300 K": [3.6, 3.6, 3.7, 4.7], "600 K": [4.0, 4.0, 4.0, 4.0], "900 K": [3.8, 3.8, 3.8, 3.6]}, "highest_power_factor_over_relaxation_time_1e10_W_per_m_K2_s": {"300 K": 15, "600 K": 22, "900 K": 24}, "doping_at_that_power_factor_per_cm3": {"300 K": 9e+20, "600 K": 1e+21, "900 K": 1e+21}, "seebeck_coefficient_at_that_power_factor_microvolt_per_K": {"300 K": 129, "600 K": 182, "900 K": 215}, "gap_of_these_bands_eV": 4.32}, "structure": {"origin_choice": 2, "cell": {"a": 6.308, "b": 10.105, "c": 12.242}, "sites": [["Ca", "16f", 0.125, 0.4371, 0.125], ["Ge", "8a", 0.125, 0.125, 0.125], ["O", "32h", 0.0371, 0.2629, 0.447]], "relaxed_in": "r²SCAN", "starting_structure": "a calculated one from the Alexandria database"}, "ground_state": {"method": "r²SCAN", "program": "dft", "energy_above_hull_meV_per_atom": 26, "magnetic_order": "none"}, "notes_on_the_results": {"notes": ["The bands have a gap of 4.32 eV, against a gap of 4.32 eV without spin–orbit coupling.", "Within 0.3 eV of their top, the valence bands have maxima at a point near k = (0, 0.53, 0) (2 valleys) and at a point near k = (0.58, 0, 0) (2 valleys, 0.09 eV lower). Here k is in the reciprocal axes of the conventional cell. Valleys with a barrier of under 15 meV between them count as one.", "The highest power factor is sought among the dopings of 10¹⁷ to 10²¹ per cm³ that give the coefficient the carriers' own sign, and leave the Fermi level within 0.5 eV of the gap. At 900 K it is still rising at one of those limits.", "The remaining notes are on the crystal's structure and ground state.", "The crystal lies 26 meV per atom above another structure of this formula, a measured one (COD 2104154) in space group Pnma."]}, "run_times": {"this_property": ["r²SCAN+SOC single point with band energies, 3 runs (14 atoms, 48 k-points): from 14 s (bands at 31 k-points) to 30 s (bands at 123 k-points) on 16 vCPUs (AMD EPYC), summing to 62 s.", "BoltzTraP2, band interpolation and Boltzmann transport (14 atoms, 12 bands, 164 irreducible k-points): 5 s on 4 vCPUs (AMD EPYC).", "BoltzTraP2, band interpolation and search for valleys (14 atoms, 12 bands, 164 irreducible k-points): 3 s on 4 vCPUs (AMD EPYC).", "Together these used 17 vCPU-minutes."]}}